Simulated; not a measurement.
{"formula": "LaYPdGa", "space_group": "Amm2", "property": "optical response and colour of a metal", "method": {"name": "r²SCAN", "program": "dft", "known_error": "In our tests on 21 metals, its reflectance near 633 nm missed the measured one by 4 percentage points in the median, but by 19 to 28 in copper, TiN and AuAl₂, and in an earlier test by 38 in VN."}, "notes": ["The spectrum is that of independent particles, without local fields or spin–orbit coupling. The free electrons' damping isn't calculated, but taken as 0.1 eV. The transitions between bands are smeared by 0.1 eV, and their lifetimes, which would smooth peaks and dips, are left out.", "A reflectance is a flat surface's at normal incidence, and the colour is that of its mirror reflection in daylight. They and ε are means over polarisations. The film is free-standing and has that mean ε, and the sunlight is AM1.5G. The sphere is far smaller than the wavelength, and a value for a range is a mean over photon energy.", "r²SCAN misplaces the f levels of La, so the transitions from or to them are unreliable.", "The lowest plasmon is taken as the first energy at which ε₁ rises through zero with an ε₂ under 2, or under 5 if that zero is sharp. The strongest peak of energy loss can lie far higher."], "structure": {"cell": {"a": 4.499, "b": 4.365, "c": 10.244}, "sites": [["La", "2a", 0, 0, 0], ["Y", "2b", 0.5, 0, 0.2842], ["Pd", "2a", 0, 0, 0.7224], ["Ga", "2b", 0.5, 0, 0.583]], "relaxed_in": "r²SCAN", "starting_structure": "a calculated one from the Alexandria database"}, "values": {"unscreened_plasma_energy_of_free_electrons_eV": 2.92, "least_unscreened_plasma_energy_over_polarisations_eV": 2.25, "polarisation_of_plasmon_and_onset": "along b", "lowest_plasmon_eV": 5.68, "interband_onset_eV": null, "reflectance_percent": {"450 nm": 43, "550 nm": 46, "633 nm": 54, "650 nm": 54}, "permittivity_at_633_nm": {"ε1": -3.8, "ε2": 16}, "interband_ε2": {"0.5 eV": 55, "0.75 eV": 48, "1 eV": 43, "1.25 eV": 28, "1.5 eV": 20, "2 eV": 15, "3 eV": 9.1, "5 eV": 5.1}, "plasmonic_quality_−ε1/ε2_at_633_nm": 0.24, "colour_CIELAB": {"L*": 75, "a*": 4, "b*": 4, "C*": 6}, "sunlight_absorbed_by_an_opaque_piece_percent": 44, "daylight_through_a_10_nm_film_percent": 34, "width_of_hyperbolic_range_eV": 0.0, "absorption_of_a_small_sphere_in_water_um2_per_um3": {"400 to 700 nm": 22, "700 to 1350 nm": 6.5}, "mean_interband_ε2_from_800_to_2500_nm": 38}, "ground_state": {"method": "r²SCAN", "program": "dft", "energy_above_hull_meV_per_atom": 66, "magnetic_order": "none"}, "notes_on_the_results": {"notes": ["The free electrons' plasma energy is 2.92 eV (2.7 along a, 3.7 along b and 2.3 along c). The plasmon is given for light polarised along b, where the crystal conducts best. That polarisation's ε₁ first rises through zero at 2.25 eV, but with an ε₂ of 11 that is too damped to count as a plasmon. The lowest zero that is sharp, or has little loss, is the plasmon at 5.68 eV. By axis, the lowest plasmons are: none under 8 eV (a zero at 0.34 eV is too damped) along a, 5.68 eV (a zero at 2.25 eV is too damped) along b and 5.68 eV (a zero at 0.25 eV is too damped) along c.", "Up to 8 eV, the mean ε₂ of the transitions between bands has local peaks of 58 at 0.6 eV, 11 at 4.0 eV and 6.2 at 6.0 eV. For light polarised along b, the ε₂ of the transitions between bands is already over 1 at 0.3 eV, the lowest energy that is looked at, so no onset is given. A clear window, in which it stays under 1 just above the plasmon, is looked for only where the plasmon lies under 5 eV.", "At 633 nm, by axis, ε is −2.5 + 9.3i along a, −3.2 + 12i along b and −5.6 + 27i along c. Depending on the polarisation, it reflects 48% along a, 51% along b and 62% along c, a contrast of 15 points by the unrounded values.", "The absorption of a small sphere of it in water has no strong, clear peak between 0.5 and 5 eV, but rises to 95 μm² per μm³ by 5 eV. The sphere's plasmon needs ε₁ near −3.5 and a small ε₂.", "From 2.18 eV to 3.75 eV, ε₁ is negative for one polarisation and positive for another, and that is the widest of several such stretches. But to count as hyperbolic it has to be larger in size than ε₂ in both, and no such range is 0.05 eV wide. Within that stretch it comes nearest at 2.54 eV, where ε is 2.8 + 8.7i along a, −2.6 + 11i along b and −4.3 + 13i along c."]}, "run_times": {"this_property": ["r²SCAN single point with independent-particle optics (4 atoms, 640 k-points, 320-point k-mesh for the optics, 79 bands, k·p interpolation between the k-points): 93 s on 4 vCPUs (AMD EPYC)."]}}